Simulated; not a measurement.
{"material": "amorphous InGaZnO₄", "defect": "interstitial Cl", "method": "These results are calculated by density functional theory, in the hybrid HSE06 unless a key names another functional. The film is modelled by 6 periodic cells, with no surface, which were chosen from 8 for a low energy and a wide gap. First the learned potential PET-MAD-S 1.6 quenched them from the melt at about 60 K/ps, with springs to keep hot anions from pairing. r²SCAN then aged each by keeping whichever of over 100 local disturbances lowered it, and r²SCAN+rVV10 relaxed it to zero stress. Plain r²SCAN then relaxed its atoms once more. Each site is a random hollow of a cell. The film only relaxes about the defect, and isn't melted or annealed with it, so an impurity that was there during growth may be bonded otherwise. The search can move the defect by a bond or more, and to another place at each charge. Our plane-wave PAW DFT code relaxed each charge at fixed volume and spin, first in r²SCAN (500 eV) from distorted starts and from the neighbouring charges' structures, and then in HSE06 (450 eV) from the best of those, at the k-point (¼, ¼, ¼), with Γ too for the band edges. Spin–orbit coupling and zero-point motion are left out. Charged cells have Kumagai and Oba's correction, and vertical levels that of Gake et al., both in our own code, with the film's dielectric constants from perturbation theory in r²SCAN, at Γ in one to three of its cells.", "known_error": "In our tests, mostly on vacancies, H and main-group guests in oxides and nitrides, a site's thermodynamic level in HSE06 moved by 0.05 eV in VASP at the same structures (root mean square), by 0.2 in a cell four times as large, and by 0.2 with 60% more starts, which moved a mean of six sites by 0.1. Most hardly moved, and a few by 1 eV or more. Those starts moved HSE06's vertical levels by 0.4 eV, and formation energies in both HSE06 and r²SCAN by 0.2, apart from two sites in Si₃N₄. Where we compared them, HSE06's gaps of such cells lay from about 1.5 eV under measured ones (SiO₂ and AlN) to about 1 over (Nb₂O₅), so whether a level near an edge is in a real film's gap isn't settled.", "check_against_measurements": "In HSE06, eleven vertical levels in amorphous oxides were 0.9 eV from measured absorption, photoemission and detrapping energies (root mean square), which misses our bar of 0.6, though an absorption also has the attraction that these leave out. The error in a change was 1.2 eV, against 2.1 for predicting none. HSE06's thermodynamic levels in two silicate glasses failed against redox potentials in melts: under 80% of pairs were in order, and changes were worse than predicting none. A melt compensates each charge and these cells don't, and the errors follow the defect's charge, by about 1 eV for each unit.", "definitions": "A level is the Fermi level at which two relaxed charges are equal in energy, whatever barrier lies between them. A vertical level keeps the atoms of its first charge, and has no attraction between electron and hole. Each method's edges are its own highest filled and lowest empty levels of the same cell with nothing added. They can be tail states, and they and the film's own traps can lie on the miscoordinated atoms that a fast quench leaves. U is the level at which a charge gains an electron less that at which it loses one. It is given only at sites where every carrier is on or beside the defect, so its mean needn't be the difference of the mean levels. A carrier counts as spread if under about half of it lies in a sphere of 15 atoms' volume. So small a cell can't hold a shallow, hydrogen-like state. A state with no unpaired electron is spin-restricted. Each method has its own state of each charge, which is the lowest that it found, except that one with a spread carrier has to be 0.7 eV lower to count, and one with a carrier trapped elsewhere 0.5 eV. Charges that weren't tried can be lower, as the film itself can trap further carriers. A bond is any contact within 0.45 Å of the covalent radii's sum that no third atom bridges at over 80°. Formation energies have the Fermi level at the method's own valence edge, and exchange atoms with Cl₂ molecules. They leave out what the glass itself gained, where undoing the defect shows a gain. An atom's spin or share is that in its Voronoi cell.", "charges_tried": ["+1", "0", "−1"], "site": "2 of 6", "place_angstrom": [4.36, 2.57, 9.94], "the_host_cells_atoms_by_number_of_bonds_in_r2scan": {"Ga": {"4": 6, "5": 8, "6": 1}, "In": {"5": 10, "6": 5}, "O": {"3": 24, "4": 36}, "Zn": {"4": 9, "5": 6}}, "structure_before_relaxing_made_from_the_r2scan_host": {"lattice_angstrom": [[10.762, 0.066, 0.097], [0.063, 10.805, 0.177], [0.095, 0.18, 10.939]], "positions_angstrom": {"Ga1": [2.59, 1.94, 9.95], "Ga2": [9.46, 5.18, 1.3], "Ga3": [8.39, 5.13, 3.94], "Ga4": [1.26, 4.55, 8.1], "Ga5": [6.29, 9.72, 11.12], "Ga6": [4.01, 0.73, 1.12], "Ga7": [6.74, 2.55, 2.58], "Ga8": [10.68, 6.8, 5.81], "Ga9": [8.2, 8.57, 4.91], "Ga10": [0.87, 7.82, 10.65], "Ga11": [3.27, 10.95, 4.59], "Ga12": [10.82, 9.31, 8.26], "Ga13": [5.03, 8.96, 6.16], "Ga14": [10.84, 10.17, 5.41], "Ga15": [7.65, 3.0, 7.92], "In16": [9.28, 6.02, 9.02], "In17": [0.11, 2.49, 3.29], "In18": [4.53, 4.32, 8.61], "In19": [1.58, 4.73, 0.12], "In20": [3.79, 6.86, 1.08], "In21": [5.02, 1.25, 7.4], "In22": [2.47, 7.81, 7.76], "In23": [6.45, 4.66, 0.59], "In24": [7.12, 6.26, 6.6], "In25": [5.58, 7.35, 9.18], "In26": [9.94, 1.98, 0.24], "In27": [10.5, 1.49, 8.12], "In28": [7.66, 9.73, 8.04], "In29": [9.11, 10.71, 2.88], "In30": [1.54, -0.77, 1.87], "O31": [0.79, 1.58, 9.8], "O32": [6.65, 2.2, 6.33], "O33": [8.01, 4.81, 7.81], "O34": [10.56, 5.55, 7.14], "O35": [3.7, 5.92, 4.23], "O36": [1.93, 3.27, 3.97], "O37": [2.5, 5.78, 7.56], "O38": [8.74, 2.41, 9.47], "O39": [5.19, 3.3, 3.35], "O40": [0.21, 6.23, 1.0], "O41": [3.24, 0.99, 2.78], "O42": [0.17, 4.73, 9.59], "O43": [0.91, 6.65, 4.17], "O44": [9.47, 10.35, 9.03], "O45": [1.7, 10.01, 4.28], "O46": [2.45, 6.85, 10.43], "O47": [6.78, 5.02, 4.88], "O48": [5.78, 6.3, 1.88], "O49": [5.98, 2.78, 8.81], "O50": [10.55, 3.63, 1.44], "O51": [3.52, 1.16, 5.84], "O52": [9.92, 0.97, 4.46], "O53": [4.34, 8.73, 8.19], "O54": [4.11, 3.74, 6.53], "O55": [4.89, 8.53, 10.82], "O56": [5.25, 6.01, 7.52], "O57": [10.02, 9.07, 4.0], "O58": [6.51, 7.97, 5.59], "O59": [0.98, 3.03, 7.03], "O60": [4.65, 9.75, 4.46], "O61": [8.87, 6.41, 2.65], "O62": [7.66, 8.47, 0.38], "O63": [3.41, 2.37, 0.53], "O64": [7.3, 1.08, 3.52], "O65": [8.87, 6.82, 5.34], "O66": [8.54, 0.46, 0.73], "O67": [9.07, 2.29, 6.86], "O68": [7.85, 4.05, 2.41], "O69": [2.81, 10.54, 0.41], "O70": [7.53, 7.61, 8.38], "O71": [5.66, 10.69, 1.51], "O72": [9.84, 4.11, 4.41], "O73": [6.04, 10.35, 6.89], "O74": [6.3, 2.59, 0.79], "O75": [10.92, 0.94, 1.97], "O76": [0.5, 8.24, 6.59], "O77": [1.64, 9.1, 9.21], "O78": [10.29, 7.79, 9.43], "O79": [2.63, 3.78, 9.35], "O80": [3.59, 0.92, 8.82], "O81": [8.37, 5.52, 10.86], "O82": [0.57, 10.71, 7.01], "O83": [2.87, 4.91, 1.76], "O84": [3.44, 7.96, 5.93], "O85": [5.09, 5.59, 10.27], "O86": [6.61, 10.75, 9.64], "O87": [8.71, 9.92, 6.14], "O88": [10.83, 8.96, 1.07], "O89": [7.55, 9.1, 3.23], "O90": [2.63, 8.15, 2.28], "Zn91": [9.31, 9.74, 10.92], "Zn92": [3.38, 3.04, 2.48], "Zn93": [2.5, 2.79, 5.85], "Zn94": [7.36, 7.53, 2.01], "Zn95": [2.01, 5.19, 3.55], "Zn96": [7.1, 1.61, 10.35], "Zn97": [2.75, 7.88, 4.16], "Zn98": [6.07, 10.35, 3.41], "Zn99": [5.56, 3.35, 5.28], "Zn100": [5.35, 5.39, 3.52], "Zn101": [10.04, 3.86, 6.28], "Zn102": [10.63, 7.55, 2.73], "Zn103": [8.13, 1.13, 5.47], "Zn104": [3.49, 9.87, 9.66], "Zn105": [3.84, 5.79, 6.11], "Cl106": [4.36, 2.57, 9.94]}}, "gap_in_hse06_ev": 2.61, "gap_in_r2scan_ev": 1.39, "levels": [{"charges": "+1/0", "above_valence_edge_in_hse06_ev": 1.61, "below_conduction_edge_in_hse06_ev": 1.0, "above_valence_edge_in_r2scan_ev": 0.59}, {"charges": "0/−1", "above_valence_edge_in_hse06_ev": 1.28, "below_conduction_edge_in_hse06_ev": 1.34, "above_valence_edge_in_r2scan_ev": 0.45}, {"charges": "+1/−1", "above_valence_edge_in_hse06_ev": 1.44, "below_conduction_edge_in_hse06_ev": 1.17, "above_valence_edge_in_r2scan_ev": 0.52}], "vertical_levels": [{"from_charge": "0", "to_charge": "−1", "above_valence_edge_in_hse06_ev": 2.83, "below_conduction_edge_in_hse06_ev": -0.22, "notes_on_hse06": ["Here it lies within the conduction band."]}], "u_by_charge_in_hse06_ev": {"0": -0.33}, "states_in_hse06": [{"charge": "+1", "unpaired_electrons": 0, "carriers": "on or beside the defect", "lowest_of_the_charges_tried_at_fermi_levels": "below 1.44 eV", "formation_energy_in_hse06_ev": 0.43, "formation_energy_in_r2scan_ev": 1.02, "correction_included_in_hse06_ev": 0.32, "bonds_of_the_added_Cl": "O at 1.72, Ga at 2.35, Zn at 2.57 Å", "new_bonds_between_anions": ["O63–Cl106 at 1.72 Å"], "other_minima": [{"uncorrected_energy_over_this_in_hse06_ev": 1.15, "unpaired_electrons": 2, "carriers": "some trapped elsewhere in the film"}], "unpaired_electrons_tried_in_either_method": [0, 2], "starts": {"HSE06": 3, "r²SCAN": 21}, "largest_force_ev_per_angstrom": 0.023, "relaxed_positions_of_atoms_that_moved_over_0.15_angstrom": {"Ga1": [2.38, 2.08, 9.52], "Ga6": [3.98, 0.49, 1.29], "Ga13": [5.1, 8.97, 5.89], "In18": [4.71, 4.32, 8.53], "In23": [6.51, 4.82, 0.61], "In27": [10.35, 1.44, 8.05], "In30": [1.39, -0.88, 1.88], "O31": [0.69, 1.47, 9.67], "O33": [7.82, 4.84, 7.94], "O34": [10.43, 5.47, 7.17], "O37": [2.24, 5.94, 7.26], "O39": [5.31, 3.39, 3.42], "O41": [3.36, 1.18, 2.83], "O53": [4.2, 8.77, 8.38], "O58": [6.53, 7.92, 5.42], "O60": [4.7, 9.85, 4.28], "O63": [2.47, 2.55, 0.41], "O69": [2.78, 10.47, 0.56], "O79": [2.75, 3.85, 9.07], "O84": [3.46, 8.17, 5.9], "Zn92": [3.45, 3.16, 2.87], "Zn98": [6.19, 10.44, 3.34], "Zn100": [5.42, 5.49, 3.62], "Zn101": [10.16, 3.8, 6.18], "Zn104": [3.34, 9.88, 9.75], "Cl106": [4.28, 2.85, 11.39]}}, {"charge": "0", "unpaired_electrons": 1, "carriers": "on or beside the defect", "formation_energy_in_hse06_ev": 2.05, "formation_energy_in_r2scan_ev": 1.6, "bonds_of_the_added_Cl": "Ga at 2.25, Zn at 2.54, Ga at 2.66 Å", "atoms_with_most_spin": [{"atom": "O63", "spin": 0.75, "from_the_added_atom_angstrom": 2.4, "bonds": "Ga at 1.98, In at 2.18 Å"}, {"atom": "Cl106", "spin": 0.19}], "unpaired_electrons_tried_in_either_method": [1], "starts": {"HSE06": 2, "r²SCAN": 21}, "largest_force_ev_per_angstrom": 0.036, "relaxed_positions_of_atoms_that_moved_over_0.15_angstrom": {"Ga1": [2.39, 1.89, 9.87], "Ga3": [8.43, 5.26, 4.04], "Ga6": [4.03, 0.56, 1.23], "Ga7": [6.88, 2.66, 2.58], "In27": [10.39, 1.45, 8.02], "O31": [0.64, 1.41, 9.69], "O38": [8.74, 2.33, 9.34], "O41": [3.38, 1.12, 2.82], "O50": [10.3, 3.52, 1.47], "O63": [1.97, 2.54, 0.7], "O66": [8.57, 0.33, 0.67], "O68": [7.81, 4.27, 2.52], "O74": [6.95, 2.69, 0.75], "Zn92": [3.41, 3.12, 2.67], "Cl106": [4.44, 2.79, 11.3]}}, {"charge": "−1", "unpaired_electrons": 0, "lowest_of_the_charges_tried_at_fermi_levels": "above 1.44 eV", "formation_energy_in_hse06_ev": 3.32, "formation_energy_in_r2scan_ev": 2.05, "correction_included_in_hse06_ev": -0.05, "bonds_of_the_added_Cl": "Ga at 2.21, Zn at 2.53, Ga at 2.67 Å", "unpaired_electrons_tried_in_either_method": [0], "starts": {"HSE06": 2, "r²SCAN": 15}, "largest_force_ev_per_angstrom": 0.025, "relaxed_positions_of_atoms_that_moved_over_0.15_angstrom": {"Ga1": [2.33, 2.05, 9.8], "Ga2": [9.37, 5.14, 1.44], "Ga3": [8.4, 5.29, 4.09], "Ga7": [6.9, 2.69, 2.6], "Ga10": [0.81, 7.65, 10.65], "Ga13": [5.08, 8.98, 5.93], "In26": [10.23, 1.91, 0.22], "In27": [10.34, 1.43, 8.0], "O31": [0.71, 1.19, 9.55], "O32": [6.59, 2.05, 6.33], "O33": [7.82, 4.84, 7.96], "O34": [10.41, 5.48, 7.17], "O37": [2.26, 5.86, 7.27], "O38": [8.81, 2.35, 9.34], "O40": [0.21, 6.03, 1.06], "O41": [3.32, 1.13, 2.75], "O44": [9.38, 10.24, 8.95], "O47": [6.78, 5.04, 5.03], "O50": [10.01, 3.42, 1.64], "O53": [4.15, 8.73, 8.41], "O55": [4.92, 8.47, 10.95], "O60": [4.72, 9.86, 4.31], "O63": [1.54, 2.58, 0.45], "O66": [8.73, 0.39, 0.64], "O67": [9.0, 2.37, 6.74], "O68": [7.67, 4.37, 2.59], "O70": [7.37, 7.65, 8.39], "O73": [5.85, 10.24, 6.98], "O74": [6.97, 2.71, 0.78], "O75": [10.94, 0.8, 2.05], "O77": [1.53, 9.0, 9.24], "O79": [2.68, 3.82, 9.13], "O81": [8.38, 5.65, 10.95], "O84": [3.47, 8.12, 5.91], "O87": [8.55, 9.96, 6.13], "O88": [10.83, 8.8, 1.09], "Zn92": [3.42, 3.12, 2.64], "Zn96": [7.36, 1.5, 10.41], "Zn98": [6.19, 10.44, 3.34], "Zn104": [3.26, 9.95, 9.65], "Cl106": [4.43, 2.82, 11.26]}}]}